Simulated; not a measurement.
{"formula": "Y4Ru2Cu", "space_group": "R-3m", "property": "orbital make-up of the electronic states", "method": {"name": "r²SCAN, with Löwdin's projections of the states", "program": "our DFT code", "known_error": "In our tests on 61 crystals, our DFT code and VASP agreed within 0.05 eV on a centre and 1 point on a share nine times in ten, but another choice of orbitals often changes a share by 10 to 60% of itself, and typically moves a centre by 0.1 eV, or by 0.3 for an early metal's d and 0.7 for a metal's p."}, "notes": ["Our DFT code projects the states on free atoms' orbitals, made orthogonal by Löwdin's method, and our own script averages over energy, so counts and shares are approximate.", "A shell's centre is the mean energy of the middle 80% of its filled states, over all its element's atoms, and its marks are the means around their 10% and 90% points. Its count includes its share of the bonds, so a formally empty shell has one too.", "Energies are from the Fermi level, and states are counted down to −12 eV, or −17 for Y 4d. A shell may have gaps between its marks, so its centre is a mean and needn't be a level. Weight in a distant band can pull a mark far out, and the centre too.", "Densities of states are of both spins, and are converged to about 5%, except beside narrow peaks and in dips. Those at the Fermi level are averaged over about 0.1 eV, so beside a steep edge they take in its tail.", "The rest of the states lies in shells that aren't named, such as most elements' outer s, or in no orbital, as between the atoms. Most metals' empty p shells aren't projected on, so their neighbours' counts and shares take in part of that weight.", "The d shell of Y is wide enough to take in part of the neighbours' states, so its weight in the filled states and at the Fermi level can be too high."], "values": {"filled_shells": {"Y 4d": {"electrons_per_atom": 2.0, "centre_eV": -1.83, "lower_mark_eV": -3.5, "upper_mark_eV": -0.5}, "Ru 4d": {"electrons_per_atom": 7.6, "centre_eV": -1.69, "lower_mark_eV": -2.6, "upper_mark_eV": -1.1}, "Cu 3d": {"electrons_per_atom": 9.7, "centre_eV": -3.27, "lower_mark_eV": -3.5, "upper_mark_eV": -2.3}}, "states_at_the_fermi_level_per_eV_per_atom": 0.47, "mean_states_per_eV_per_atom_in_ranges_from_the_fermi_level": {"−1.5 to 0 eV": 0.75, "−0.3 to 0 eV": 0.37, "0 to 0.3 eV": 0.54, "0 to 1.5 eV": 0.67}, "shares_at_the_fermi_level_percent": {"Y 4d": 61, "Ru 4d": 15, "Cu 3d": 1, "the rest": 22}, "states_at_the_fermi_level_per_eV_per_atom_of_its_element": {"Y 4d": 0.51, "Ru 4d": 0.25, "Cu 3d": 0.029}}, "structure": {"cell": {"a": 4.814, "c": 23.409}, "sites": [["Y", "6c", 0, 0, 0.127], ["Y", "6c", 0, 0, 0.3775], ["Ru", "6c", 0, 0, 0.2527], ["Cu", "3a", 0, 0, 0]], "relaxed_in": "r²SCAN", "starting_structure": "a calculated one from the Alexandria database"}, "ground_state": {"method": "r²SCAN", "program": "our DFT code", "energy_above_hull_meV_per_atom": 38, "magnetic_order": "none"}, "notes_on_the_results": {"notes": ["Within 1.5 eV of the Fermi level the density of states, per eV and atom and averaged over about 0.1 eV, is highest (3.73) at the lower end of that range. Within 1.5 eV of the Fermi level it is lowest (0.34) at −0.20 eV."]}, "run_times": {"this_property": ["Our DFT code, r²SCAN single point with density of states (7 atoms, 9×9×9 k-mesh, 16×16×16 k-mesh for the density of states): 21 s on 16 vCPUs (AMD EPYC)."]}}